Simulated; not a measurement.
{"material": "amorphous SiO₂/largely crystalline HfO₂ with an oxide layer of 75% Ag and 25% C", "family": "dipole layers between amorphous silica and largely crystalline hafnia", "design": {"dopant": "C", "codopant": "Ag", "share": 75}, "added_cations_1e14_per_cm2": {"Ag": 5.44, "C": 1.81}, "method": "Learned potentials made this structure. NEP89 quenched the two films, and PET-MAD relaxed them, and then, with every mass set to 25 u, melted the middle of the stack at 5000 K, held it at 3200 K for 4.5 ps, cooled it to 1400 K in 9 ps and then to 100 K, and relaxed it. r²SCAN at 500 eV (PAW, Γ point, dipole correction) then relaxed it for up to 12 steps, towards 0.12 eV/Å. Atoms tagged 0 stayed where the potentials put them, and those tagged 2 moved as one body. The undoped stacks' and crystalline oxides' values were calculated beforehand in the DFT code, with the same PAW files. A threshold shift is the vacuum step of a blank, which is the same stack with a layer of HfO₂, less this stack's. In trials with C alone, no chain of bonds joined the silica to the hafnia in 12 of 16 cells. The shift of such a cell is that of two separate faces with the oxide between them, and not of a bonded gate stack. About half of the carbon was free CO₂.", "check_against_measurements": "This method missed its check: for six elements, differences between mean shifts were 0.32 V off, where 0.25 was allowed and predicting no change gives 0.44. That supports a large change's direction, and not its size. The other quantities are unchecked. No measured shift was compared for Ag. No measured shift was compared for C.", "limits": "There is no silicon channel, gate metal or fixed charge, and the layer was put at the interface by hand. The potentials have no explicit long-range electrostatics. PET-MAD's energies favour large dipoles more than r²SCAN's do, so it probably exaggerates differences between layers. The slab's free faces can set its gap. The melt's height is fixed by an assumed volume for each oxide, which the added thickness mostly repeats.", "note": "This is one small glass. Its step scatters from glass to glass by 0.6 to 1.2 V, depending on the layer, so only the mean of many is a prediction. A state's shares are as the DFT code divides it among the atoms, and another division would give other shares.", "zero_of_the_shifts": "The blank only adds HfO₂ to HfO₂, which should shift nothing, yet its vacuum step lies 0.26 ± 0.05 V from that of the stack with no layer, for an unknown cause. So the zero of these shifts is unsure by about that much, and those from the blank were mostly more negative than the measured ones.", "threshold_shift_of_all_cells_V": {"mean": -0.906, "standard_error": 0.093, "cells": 125, "mean_from_the_stack_with_no_layer": -0.631}, "r2SCAN": {"vacuum_step_hafnia_less_silica_eV": 0.798, "slab_gap_eV": 1.478, "highest_filled_state_shares": {"O": 0.44, "Si": 0.0, "Hf": 0.03, "Ag": 0.52, "C": 0.0}, "lowest_empty_state_shares": {"O": 0.4, "Si": 0.03, "Hf": 0.02, "Ag": 0.53, "C": 0.02}, "threshold_shift_V": -2.458, "largest_force_left_eV_per_angstrom": 0.745, "dopants": {"Ag": {"effective_coordination_number": 3.3, "oxygen_bond_angstrom": 2.307, "share_of_its_oxygens_on_Si": 0.24, "share_of_its_oxygens_on_Hf": 0.65}, "C": {"effective_coordination_number": 2.5, "oxygen_bond_angstrom": 1.229, "share_of_its_oxygens_on_Si": 0.0, "share_of_its_oxygens_on_Hf": 0.4}}, "Si_O_Si_bridges": 47, "oxygens_on_one_Si": 2, "O_O_bonds": 0}, "structure_from_the_learned_potentials": {"cell_angstrom": [10.5, 10.5, 29.0], "elements": "O O O O O O Si O O O O Si O Si O O O O O O Si Si O O O Si O O Si Si O O Si O O O Si Si O O O Si O Si O Si O O O O O Si Si Si O O Si Si O Si O Si O Si O O O Si O O O Si O Hf Hf O O Hf O Hf Hf O O Hf O O Hf O O O O O Hf Hf Hf O O O O O O Hf O Hf O O O Hf O Hf O Hf Hf Hf O O Hf O O O O O O Hf O O O O O O O O Hf O O O Hf Hf O O Hf Hf O O Ag Ag O Ag O Ag O O Ag O O O Ag C C", "tags": "011100101001001010101011100101000010110010110100011001110010010011011101122211221122222221111111222122221222111221111121211112221121122121222111111111111111111", "positions_angstrom": [[5.513, 0.102, 5.538], [9.816, 0.677, 9.943], [0.099, 6.409, 12.133], [6.29, 7.028, 10.253], [1.048, 9.253, 6.302], [4.401, 6.578, 8.426], [4.318, 3.394, 9.624], [0.268, 1.223, 5.497], [5.845, 1.048, 12.618], [9.171, 1.807, 7.483], [7.974, 6.078, 5.369], [4.695, 1.972, 13.392], [6.774, 4.021, 6.347], [9.333, 6.546, 8.111], [8.118, 0.137, 11.897], [2.059, 8.61, 8.616], [9.709, 8.74, 11.031], [5.366, 3.629, 8.429], [9.363, 6.546, 9.737], [2.837, 3.448, 8.989], [5.158, 7.666, 9.316], [8.251, 4.642, 6.148], [4.553, 4.593, 10.689], [8.052, 6.946, 12.105], [2.855, 5.591, 12.468], [6.03, 10.327, 8.552], [4.247, 4.987, 6.384], [6.295, 0.106, 10.115], [10.263, 1.562, 8.636], [2.593, 8.827, 10.122], [8.074, 7.434, 7.556], [4.642, 2.486, 6.13], [9.298, 1.867, 5.863], [9.106, 3.44, 5.426], [0.084, 0.18, 12.597], [2.879, 0.58, 6.037], [6.519, 10.376, 11.702], [1.614, 6.178, 11.544], [4.71, 0.629, 8.012], [7.489, 8.835, 5.442], [3.294, 1.312, 12.797], [4.408, 0.924, 6.422], [1.928, 7.681, 11.043], [2.924, 1.327, 11.203], [7.22, 0.104, 7.499], [4.395, 4.994, 12.248], [5.75, 8.758, 8.315], [9.016, 5.047, 7.537], [2.831, 7.26, 6.481], [1.735, 2.452, 11.113], [2.445, 10.37, 10.657], [1.318, 0.357, 6.418], [1.547, 7.996, 7.208], [1.502, 3.541, 9.895], [2.25, 7.282, 19.981], [1.389, 5.064, 10.389], [7.268, 7.373, 6.123], [4.265, 6.544, 6.805], [6.194, 8.848, 12.189], [5.257, 3.793, 6.816], [1.049, 0.831, 7.955], [6.478, 7.257, 11.846], [5.643, 7.14, 6.162], [7.098, 10.354, 5.887], [4.239, 1.97, 10.453], [4.161, 8.497, 10.272], [0.276, 7.023, 7.491], [9.644, 10.331, 11.328], [5.468, 6.197, 12.592], [0.183, 3.052, 9.139], [8.124, 0.929, 5.225], [9.425, 7.152, 11.244], [1.992, 5.912, 15.346], [0.458, 1.922, 23.344], [0.459, 7.176, 23.342], [5.711, 3.075, 23.766], [0.587, 10.038, 18.158], [4.946, 0.976, 16.814], [9.213, 8.326, 23.767], [9.21, 9.762, 22.238], [0.391, 0.949, 19.592], [9.317, 10.015, 20.093], [2.204, 8.324, 23.768], [7.458, 7.178, 23.347], [7.458, 0.672, 21.758], [3.958, 0.672, 21.756], [2.209, 4.511, 22.246], [5.709, 8.326, 23.775], [9.209, 5.884, 23.716], [5.648, 4.8, 20.147], [5.778, 9.747, 16.424], [0.68, 7.516, 18.012], [5.766, 8.57, 18.212], [2.269, 8.651, 18.523], [7.466, 0.633, 19.63], [9.138, 7.21, 19.511], [7.462, 3.398, 21.951], [3.959, 5.924, 21.76], [0.462, 5.915, 21.763], [6.139, 1.514, 18.326], [0.46, 3.389, 21.953], [3.958, 7.174, 23.347], [5.706, 0.634, 23.712], [2.208, 9.759, 22.237], [9.308, 4.401, 16.144], [0.459, 8.639, 21.944], [2.212, 5.882, 23.717], [5.71, 4.515, 22.241], [3.791, 10.15, 17.996], [3.812, 0.862, 19.647], [8.55, 2.386, 16.497], [5.708, 9.763, 22.243], [9.213, 4.513, 22.245], [7.345, 5.998, 19.543], [5.611, 10.121, 20.072], [8.998, 1.971, 19.469], [2.193, 3.509, 18.572], [7.036, 7.128, 17.746], [2.207, 3.071, 23.774], [1.717, 3.611, 15.235], [3.959, 3.397, 21.956], [9.313, 4.726, 20.09], [2.205, 4.758, 20.171], [4.013, 6.091, 19.611], [7.588, 4.513, 18.189], [9.208, 0.632, 23.711], [3.96, 8.646, 21.958], [0.458, 0.665, 21.759], [2.172, 2.041, 20.041], [7.613, 9.667, 18.315], [7.458, 5.925, 21.763], [0.569, 4.819, 18.152], [9.484, 8.75, 18.177], [9.209, 3.074, 23.771], [5.707, 5.884, 23.715], [5.723, 7.313, 19.87], [7.459, 1.928, 23.34], [0.458, 6.171, 19.637], [7.458, 8.646, 21.956], [2.208, 0.629, 23.709], [3.958, 1.924, 23.342], [9.379, 3.621, 18.271], [2.289, 10.009, 20.092], [3.94, 7.589, 18.042], [5.581, 4.12, 17.567], [0.853, 1.927, 13.749], [0.563, 2.318, 18.068], [8.388, 1.489, 13.66], [9.248, 8.756, 16.164], [7.85, 0.209, 16.093], [3.637, 2.148, 17.961], [4.671, 3.602, 13.067], [9.967, 9.675, 14.456], [3.597, 4.872, 18.019], [8.185, 3.397, 14.504], [4.792, 1.791, 14.966], [8.556, 6.544, 16.181], [8.655, 3.39, 15.675], [1.846, 4.775, 15.291]]}, "structure_after_r2SCAN": {"cell_angstrom": [10.5, 10.5, 29.0], "elements": "O O O O O O Si O O O O Si O Si O O O O O O Si Si O O O Si O O Si Si O O Si O O O Si Si O O O Si O Si O Si O O O O O Si Si Si O O Si Si O Si O Si O Si O O O Si O O O Si O Hf Hf O O Hf O Hf Hf O O Hf O O Hf O O O O O Hf Hf Hf O O O O O O Hf O Hf O O O Hf O Hf O Hf Hf Hf O O Hf O O O O O O Hf O O O O O O O O Hf O O O Hf Hf O O Hf Hf O O Ag Ag O Ag O Ag O O Ag O O O Ag C C", "tags": "011100101001001010101011100101000010110010110100011001110010010011011101122211221122222221111111222122221222111221111121211112221121122121222111111111111111111", "positions_angstrom": [[5.513, 0.102, 5.538], [9.776, 0.642, 9.878], [0.095, 6.405, 12.116], [6.315, 7.05, 10.24], [1.048, 9.253, 6.302], [4.401, 6.578, 8.426], [4.317, 3.425, 9.627], [0.268, 1.223, 5.497], [5.917, 1.116, 12.559], [9.171, 1.807, 7.483], [7.974, 6.078, 5.369], [4.761, 2.035, 13.333], [6.774, 4.021, 6.347], [9.333, 6.546, 8.111], [8.179, 0.19, 11.907], [2.059, 8.61, 8.616], [9.657, 8.731, 11.007], [5.366, 3.629, 8.429], [9.361, 6.54, 9.726], [2.837, 3.448, 8.989], [5.164, 7.665, 9.319], [8.251, 4.642, 6.148], [4.538, 4.668, 10.636], [8.052, 6.92, 12.098], [2.862, 5.634, 12.427], [6.03, 10.327, 8.552], [4.247, 4.987, 6.384], [6.338, 0.113, 10.099], [10.263, 1.562, 8.636], [2.6, 8.842, 10.124], [8.074, 7.434, 7.556], [4.642, 2.486, 6.13], [9.298, 1.867, 5.863], [9.106, 3.44, 5.426], [0.238, 0.224, 12.409], [2.879, 0.58, 6.037], [6.592, 10.416, 11.694], [1.607, 6.204, 11.528], [4.71, 0.629, 8.012], [7.489, 8.835, 5.442], [3.362, 1.33, 12.787], [4.408, 0.924, 6.422], [1.894, 7.717, 11.033], [2.965, 1.345, 11.206], [7.22, 0.104, 7.499], [4.399, 5.049, 12.206], [5.75, 8.758, 8.315], [9.016, 5.047, 7.537], [2.831, 7.26, 6.481], [1.774, 2.47, 11.117], [2.513, 10.399, 10.612], [1.318, 0.357, 6.418], [1.547, 7.996, 7.208], [1.508, 3.55, 9.902], [2.808, 7.689, 19.878], [1.393, 5.081, 10.37], [7.268, 7.373, 6.123], [4.265, 6.544, 6.805], [6.249, 8.887, 12.166], [5.257, 3.793, 6.816], [1.049, 0.831, 7.955], [6.496, 7.29, 11.837], [5.643, 7.14, 6.162], [7.098, 10.354, 5.887], [4.272, 2.006, 10.449], [4.158, 8.47, 10.278], [0.276, 7.023, 7.491], [9.673, 10.327, 11.295], [5.459, 6.252, 12.563], [0.187, 3.044, 9.154], [8.124, 0.929, 5.225], [9.42, 7.146, 11.242], [1.903, 6.328, 15.19], [1.008, 2.346, 23.243], [1.009, 7.601, 23.242], [6.261, 3.499, 23.665], [1.14, 10.436, 18.054], [5.464, 1.305, 16.738], [9.762, 8.751, 23.666], [9.76, 10.186, 22.138], [0.939, 1.355, 19.483], [9.862, 10.433, 19.975], [2.754, 8.749, 23.668], [8.008, 7.602, 23.247], [8.008, 1.097, 21.657], [4.508, 1.097, 21.655], [2.759, 4.935, 22.145], [6.259, 8.75, 23.674], [9.759, 6.308, 23.615], [6.229, 5.199, 20.013], [6.315, 10.093, 16.291], [1.224, 7.905, 17.927], [6.336, 8.897, 18.074], [2.817, 9.033, 18.42], [8.021, 1.022, 19.506], [9.687, 7.609, 19.427], [8.012, 3.823, 21.85], [4.509, 6.348, 21.66], [1.012, 6.34, 21.662], [6.885, 1.885, 18.016], [1.01, 3.814, 21.853], [4.508, 7.599, 23.246], [6.256, 1.059, 23.612], [2.758, 10.184, 22.136], [10.054, 4.683, 15.961], [1.009, 9.064, 21.843], [2.761, 6.307, 23.616], [6.26, 4.94, 22.141], [4.319, 10.54, 17.892], [4.309, 1.235, 19.593], [9.129, 2.726, 16.297], [6.258, 10.187, 22.142], [9.762, 4.937, 22.144], [7.916, 6.38, 19.423], [6.152, 10.618, 19.957], [9.552, 2.37, 19.323], [2.772, 3.914, 18.484], [7.574, 7.469, 17.608], [2.757, 3.496, 23.673], [2.214, 4.016, 15.024], [4.509, 3.822, 21.856], [9.857, 5.12, 19.969], [2.76, 5.172, 20.066], [4.572, 6.494, 19.503], [8.215, 4.963, 17.984], [9.758, 1.056, 23.61], [4.51, 9.07, 21.857], [1.008, 1.09, 21.658], [2.701, 2.452, 19.952], [8.15, 10.002, 18.238], [8.008, 6.349, 21.662], [1.136, 5.213, 18.056], [10.045, 9.143, 18.121], [9.759, 3.498, 23.67], [6.257, 6.308, 23.614], [6.302, 7.729, 19.761], [8.009, 2.353, 23.239], [1.018, 6.563, 19.54], [8.008, 9.071, 21.856], [2.757, 1.054, 23.609], [4.508, 2.349, 23.241], [9.95, 4.015, 18.159], [2.811, 10.402, 19.992], [4.488, 7.974, 17.935], [6.173, 4.278, 17.598], [0.865, 2.112, 13.625], [1.15, 2.709, 17.945], [8.419, 1.731, 13.594], [9.774, 9.078, 16.118], [8.367, 0.551, 16.044], [4.299, 2.552, 17.97], [4.715, 3.648, 12.966], [10.31, 9.885, 14.336], [4.178, 5.265, 17.94], [9.464, 3.504, 14.174], [4.97, 1.938, 14.888], [9.17, 6.836, 16.102], [9.533, 3.629, 15.462], [2.036, 5.176, 15.127]]}, "run_times": ["melt and quench of 2 cells with the learned potential PET-MAD, 64 runs (159 atoms): 2,135 to 7,452 s each on 4 vCPUs (AMD EPYC, Intel Xeon).", "r²SCAN relaxation, 126 runs (159 atoms): 114 to 886 s each on 16 vCPUs (AMD EPYC, Intel Xeon).", "HSE06 single point, 4 runs (159 atoms): 567 to 666 s each on 16 vCPUs (AMD EPYC, Intel Xeon)."]}